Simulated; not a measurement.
{"formula": "YCu6Ga4", "space_group": "P-6m2", "property": "Bader charges", "method": {"name": "r²SCAN, with Bader's analysis of the density", "program": "our DFT code", "known_error": "In our tests on over 100 crystals, our DFT code's and VASP's mean charges of an element differed by 0.01 e in the median, and by about 0.3 e at most, in perchlorates, where our DFT code's match a calculation with all the electrons."}, "notes": ["Sites are numbered by element in the order of the structure's list, and are given only where an element's atoms differ by 0.05 e or more.", "A Bader charge is not an oxidation state: in a salt it's usually smaller, and in an alloy it also counts how the atoms share the space.", "Our own script averages the atoms' charges, and gives any maximum of the density on a bond between two like atoms of a non-metal or metalloid to those atoms.", "Electrons between the atoms, as in an electride, count as an atom's unless the density has a maximum there."], "structure": {"cell": {"a": 6.838, "c": 3.975}, "sites": [["Y", "1a", 0, 0, 0], ["Cu", "3j", 0.5398, 0.4602, 0], ["Cu", "3k", 0.2093, 0.7907, 0.5], ["Ga", "1c", "1/3", "2/3", 0], ["Ga", "3k", 0.8045, 0.1955, 0.5]], "relaxed_in": "r²SCAN", "starting_structure": "a calculated one from the Alexandria database"}, "values": {"mean_charges_e": {"Y": 1.69, "Cu": -0.24, "Ga": -0.07}, "charges_of_unlike_sites_e": {"Cu1": -0.19, "Cu2": -0.28, "Ga1": 0.08, "Ga2": -0.12}, "mean_basin_volumes_Å3": {"Y": 15.9, "Cu": 14.0, "Ga": 15.3}}, "ground_state": {"method": "r²SCAN", "program": "our DFT code", "energy_above_hull_meV_per_atom": 47, "magnetic_order": "none"}, "run_times": {"this_property": ["Our DFT code, r²SCAN single point with Bader charges (11 atoms, 832 k-points): 67 s on 4 vCPUs (AMD EPYC)."]}}